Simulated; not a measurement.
{"property": "core-level binding energies and their shifts (XPS)", "surface": "bare β-Si₃N₄(10-10)", "species": "MeOH (methanol), adsorbed whole. Its O is bonded to 1 Si of the surface.", "structure_from": "r²SCAN+rVV10 in our DFT code relaxed it, after a search with a learned potential. It's the lowest structure found in which the adsorbate stays whole, and its reactions, which may lead lower, weren't searched for. In that functional it lies at -1.91 eV from the clean slab and the free adsorbate.", "series": ["Core levels after adsorption of water and the alcohols, ROH, on bare β-Si₃N₄(10-10), changing the group R"], "slab": "The slab was cut from the bulk crystal, with six planes of Si. Its lowest layers are held at the bulk's places, and their cut bonds are capped with H. Its top was annealed with the learned potential PET-MAD-S 1.6, and r²SCAN+rVV10 then chose among several forms. Here its cell has 36 Si, 48 N, 16 H, C and O in all, on 1.32 nm², which makes 0.76 of the added species per nm². This is the cleaved face, on which half of the threefold Si atoms have sunk towards a fourth N. It has states in the gap.", "definition": "A binding energy is the energy that takes one electron out of that atom's core shell, with the other electrons relaxed and the nuclei held, as in the main line of an X-ray photoelectron spectrum (XPS). It counts from the clean face's vacuum level, with the substrate's own lines held where they are on the clean face, as spectra are aligned in practice. A measured spectrum counts from the sample's Fermi level, and so lies several eV lower, so it's the distances between the lines here, the substrate's included, that compare with one. A shift is this line less the other, so that a positive one is a higher binding energy. Its initial-state part is the change in the depth of the shell's Kohn–Sham level without a hole, and its final-state part is the rest, which is negative where the hole is better screened. Satellites, multiplets and vibrations are left out.", "method": "Plane-wave PAW DFT in VASP 6.6.1, in r²SCAN, HSE06 and PBEsol, all on that one structure, with a cutoff of 450 eV, real-space projectors, Gaussian smearing of 0.05 eV, the Γ point, and the Coulomb kernel cut off across the vacuum. The PAW files are Si_GW, N_GW, H, C and O. Each energy is the difference of two self-consistent total energies, with and without the hole (ΔSCF). The hole is spherical and has no spin, and the rest of the core is frozen. The runs have no spin. The electron leaves the slab. Our own classical correction turns the thin slab, with a hole in every cell, into a thick solid with one hole. It treats the hole as a charge in a layered dielectric (after Komsa and Pasquarello, Phys. Rev. Lett. 110, 095505, 2013), whose permittivity is the slab's own answer to a field in r²SCAN. With a hole the bands' fillings are held, with few or no empty bands, so VASP's warnings of too few bands and of their order are expected. The energy is minimised until a step gains under 3 meV, or for at most 16 steps (twice, if those still gain over 30), in PBEsol from the ground state's orbitals, and then in each other functional from the last one's. That aims at the state which grows out of the ground state, though where the hole pulls an empty level down, electrons can drift into it. Charges are Bader's, from critic2, and count the hole's own. They're only a rough guide to a shift, since a hole makes its atom's basin swell, and the border between two atoms of one element moves easily. So a species' gain of Bader electrons overstates what the hole draws from the slab, most of all where its atom is bonded to the surface. A bond here is a distance within about 0.4 Å of the sum of two covalent radii.", "scale": "The calculation gives only differences, so each functional is made to match one measured line of each element, which no shift depends on: O 1s at 539.9 eV in H2O gas (as given by Ozaki et al., 2016); C 1s at 290.84 eV in CH4 gas (as given by Wang and Chong, 2025); Si 2p3/2 at 107.1 eV in SiH4 gas (our estimate from the 107.3 eV that Ozaki et al., 2016 give for Si 2p, which we take for the doublet's centre); N 1s at 405.52 eV in NH3 gas (as given by Jana and Herbert, 2023).", "known_errors": "Our lab check was on OH, water and small molecules on oxides, half of them on TiO₂. r²SCAN missed 14 measured shifts between two lines of one element in one sample by 0.30 eV on average, or 11% of their mean size (HSE06 by 0.31 eV and PBEsol by 0.29 eV), and by 1.1 at most, and had the right sign in 14 of the 14 of 0.2 eV or more. It missed 4 distances between lines of unlike elements by 0.34 eV on average, or 0.16% (HSE06 by 0.26 eV and PBEsol by 0.53 eV), and by 0.5 at most. That met our own marks. It had no case like this one, with such a species on this sort of substrate, so these values' errors may be larger. On the molecules by which we chose the PAW files, r²SCAN's shifts differed on average from those of all-electron PySCF, whose whole core relaxes, by 0.03 eV for O (2%; 8 molecules; 0.05 eV in the final-state part alone), 0.05 eV for C (1%; 10 molecules; 0.03 eV in the final-state part alone), 0.18 eV for Si (7%; 6 molecules; 0.11 eV in the final-state part alone) and 0.04 eV for N (1%; 8 molecules; 0.02 eV in the final-state part alone). In tests on a few insulators and semiconductors, a line moved by 0.03 eV on average and 0.16 at most with the holes twice as far apart, at the same coverage (21 holes, in PBEsol); by 0.03 eV on average and 0.10 at most with a thicker slab (9 holes, in PBEsol); by 0.01 eV on average and 0.08 at most with a finer k-mesh (15 holes, in PBEsol); by 0.03 eV on average and 0.13 at most with a cutoff of 600 eV and exact projectors (9 holes, in r²SCAN). Between our thin slabs of one compound, the distance of the substrate's own lines from each other varies by up to about 0.4 eV (0.7 in SrTiO₃). No shift of a surface species from a free molecule was checked against measurements, and such a one also has the error of the face's vacuum level. The lines are for this coverage, and include the field of the species in the other cells. In three PBEsol tests outside metals, a quarter of the coverage moved a line by 0.14 to 0.37 eV, or 14 to 27% of the species' change to the vacuum level. A line also depends on its structure: bonds 0.02 Å shorter moved one molecule's Hf 4f by 0.22 eV.", "substrate": {"about": "Its own lines are of a hole on one atom near the clean slab's middle, which is only 2 Å under its outermost atoms, moved by their initial-state shifts to the mean of that element's atoms there.", "binding_energy_eV": {"Si 2p3/2": {"r²SCAN": 107.39, "HSE06": 107.44, "PBEsol": 107.27}, "N 1s": {"r²SCAN": 403.51, "HSE06": 403.59, "PBEsol": 403.66}}, "standard_deviation_of_those_atoms'_levels_in_r²SCAN_eV": {"Si": 0.34, "N": 0.62}, "electronic_permittivity_in_the_slab's_middle_in_r²SCAN": 4.0, "change_of_the_vacuum_level_from_the_clean_face's_in_r²SCAN_eV": -1.35}, "lines": [{"line": "O 1s", "atom": "O1", "which_is": "O in MeOH, bonded to H and C, and to Si of the surface", "atoms_like_it_with_itself": 1, "bond_lengths_ang": {"H": [0.97], "C": [1.48], "surface Si": [1.82]}, "height_over_the_clean_face's_outermost_heavy_atom_ang": 2.0, "binding_energy_eV": {"r²SCAN": 542.23, "HSE06": 542.24, "PBEsol": 542.18}, "shifts": [{"from": "free MeOH's O bonded to H and C", "eV": {"r²SCAN": 3.13, "HSE06": 3.14, "PBEsol": 3.0}, "initial-state_part_in_r²SCAN_eV": 4.9, "final-state_part_in_r²SCAN_eV": -1.77}], "in_r²SCAN": {"bader_charge_without_and_with_the_hole_e": [-1.38, -0.85], "species'_gain_of_bader_electrons_with_the_hole": 0.17, "correction_for_the_hole's_images_already_included_eV": 2.26}}, {"line": "C 1s", "atom": "C2", "which_is": "C in MeOH, bonded to 3 H and O", "atoms_like_it_with_itself": 1, "bond_lengths_ang": {"H": [1.08, 1.09, 1.09], "O": [1.48]}, "height_over_the_clean_face's_outermost_heavy_atom_ang": 2.8, "doubt": "Its energy was slow to settle, probably as electrons drifted into a level that the hole pulls down. So every functional's value may include some or all of that transfer, and a measured line may be split, or lie higher. ", "binding_energy_eV": {"r²SCAN": 293.94, "HSE06": 294.05, "PBEsol": 293.79}, "shifts": [{"from": "free MeOH's C bonded to 3 H and O", "eV": {"r²SCAN": 1.44, "HSE06": 1.53, "PBEsol": 1.31}, "initial-state_part_in_r²SCAN_eV": 2.81, "final-state_part_in_r²SCAN_eV": -1.37}], "in_r²SCAN": {"bader_charge_without_and_with_the_hole_e": [0.29, -0.65], "species'_gain_of_bader_electrons_with_the_hole": 0.19, "correction_for_the_hole's_images_already_included_eV": 2.34}}, {"line": "Si 2p3/2", "atom": "Si3", "which_is": "surface Si bonded to 3 N, and to O of the species", "atoms_like_it_with_itself": 1, "bond_lengths_ang": {"N": [1.65, 1.68, 1.68], "species O": [1.82]}, "height_over_the_clean_face's_outermost_heavy_atom_ang": 0.2, "binding_energy_eV": {"r²SCAN": 108.42, "HSE06": 108.49, "PBEsol": 108.27}, "shifts": [{"from": "the substrate's own line", "eV": {"r²SCAN": 1.03, "HSE06": 1.06, "PBEsol": 1.0}, "initial-state_part_in_r²SCAN_eV": 0.8, "final-state_part_in_r²SCAN_eV": 0.23}], "in_r²SCAN": {"bader_charge_without_and_with_the_hole_e": [3.1, 3.13], "correction_for_the_hole's_images_already_included_eV": 1.95}}], "agreement_of_the_functionals": {"shifts_whose_sign_they_agree_on": 3, "shifts_whose_sign_they_disagree_on": 0, "their_mean_span": "0.14 eV, or 7% of the shifts' mean size"}, "clean_face's_top_atoms'_binding_energies_in_r²SCAN_eV": ["Si bonded to 3 N, 0.1 Å deep: 108.28", "Si bonded to 4 N, 0.7 Å deep: 106.92", "Si bonded to 4 N, 0.6 Å deep: 108.38"], "structure": {"about": "In Å, with z along the outward normal. The atoms with lines are numbered, and the rest of the species and the slab's nearest atoms follow.", "cell_ang": [[11.558, 0.0, 0.0], [-1.572, 11.451, 0.0], [0.0, 0.0, 21.0]], "atoms": ["O1 0.00 0.00 0.00", "C2 0.72 1.09 0.71", "Si3 0.03 0.11 -1.81", "H 1.67 1.19 0.20", "H 0.14 2.00 0.63", "H 0.85 0.76 1.74", "H -0.86 -0.20 0.39", "N -1.01 -1.05 -2.37", "N -0.48 1.69 -2.09", "N 1.66 -0.17 -2.09", "N 3.51 1.92 -2.04", "Si 0.54 2.80 -3.03", "Si 2.63 0.99 -3.03", "Si 2.34 -1.62 -2.61", "Si -2.00 2.18 -2.63", "Si -0.52 -2.70 -2.76", "Si -2.70 -0.79 -2.77", "N 1.45 1.73 -4.08", "N 1.24 -2.89 -2.55", "N -3.13 0.93 -2.55", "N 1.33 3.81 -2.04"]}, "run_times": ["the ground state of a slab in VASP, in PBEsol and then r²SCAN and then HSE06, with its answer to a field (102 atoms): 744 s on 16 vCPUs (AMD EPYC).", "a core hole of a slab in VASP, in PBEsol and then r²SCAN and then HSE06, 3 runs (102 atoms): 346 to 473 s each on 16 vCPUs (AMD EPYC)."]}